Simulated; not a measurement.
{"formula": "Ca2ZnAsP", "space_group": "P2_1/m", "property": "elastic stiffness", "method": {"name": "r²SCAN, from the stresses under strains of about 1% with the atoms relaxed, at 0 K", "program": "dft", "known_error": "In our tests of r²SCAN on semiconductors and insulators without moments, the bulk modulus was typically 6% from the measured one (167 crystals), and the shear modulus 4%, mostly too high (57)."}, "notes": ["The constants are the independent ones, in Voigt's notation, with x along a and y in the plane of a and b.", "The first three moduli are a polycrystal's, as Hill's means of Reuss's and Voigt's bounds, and they give the sound speeds and the Debye temperature. The hydrostatic bulk modulus is a single crystal's, in the limit of zero pressure. The minimum conductivity is Cahill's estimate of what vibrations alone would carry in the same solid fully disordered, at high temperature, and isn't the crystal's.", "An elastically stable crystal can still have unstable vibrations."], "caution": "The crystal's structure or ground state is in some doubt; see the notes after the results.", "values": {"bulk_modulus_GPa": 56.2, "shear_modulus_GPa": 28.2, "young_modulus_GPa": 72.6, "poisson_ratio": 0.28, "elastically_stable": true, "elastic_constants_GPa": {"C11": 81.5, "C12": 46.4, "C13": 42.8, "C22": 111, "C23": 22.3, "C33": 92.1, "C44": 24.6, "C55": 35.9, "C66": 31.6, "C15": 2.9, "C25": -2.5, "C35": -1.5, "C46": 7.9}, "density_g_per_cm3": 3.62, "hydrostatic_bulk_modulus_GPa": 56.0, "bulk_modulus_bounds_GPa": [56.0, 56.5], "shear_modulus_bounds_GPa": [26.5, 30.0], "universal_anisotropy_index": 0.67, "bulk_over_shear_modulus": 1.99, "young_moduli_along_x_y_z_GPa": [48.8, 84.5, 69.3], "linear_compressibilities_along_x_y_z_per_TPa": [5.61, 5.24, 6.98], "longitudinal_sound_speed_km_per_s": 5.09, "transverse_sound_speed_km_per_s": 2.79, "mean_sound_speed_km_per_s": 3.11, "debye_temperature_K": 326, "minimum_lattice_thermal_conductivity_W_per_m_K": 0.73}, "structure": {"cell": {"a": 6.34, "b": 4.231, "c": 8.609, "beta": 93.41}, "sites": [["Ca", "2e", 0.1638, 0.25, 0.3515], ["Ca", "2e", 0.2445, 0.25, 0.9147], ["Zn", "2e", 0.512, 0.25, 0.6413], ["As", "2e", 0.7102, 0.25, 0.3816], ["P", "2e", 0.7599, 0.25, 0.8625]], "relaxed_in": "r²SCAN", "starting_structure": "a calculated one from the Alexandria database"}, "ground_state": {"method": "r²SCAN", "program": "dft", "energy_above_hull_meV_per_atom": 56, "magnetic_order": "none"}, "notes_on_the_results": {"notes": ["The remaining notes are on the crystal's structure and ground state.", "The crystal's relaxation moved far from the starting structure.", "At its size, the gap in r²SCAN is typically 20 to 40% too narrow, by our tests, and can be under half the real one."]}, "run_times": {"this_property": ["r²SCAN relaxation in a fixed cell for the elastic constants, 9 runs (10 atoms, 240 k-points): from 18 s to 61 s (both of those: 4 steps) on 16 vCPUs (Intel Xeon), summing to 5.0 min."]}}